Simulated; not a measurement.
{"formula": "FeSn2", "space_group": "C2/m", "property": "relaxed structure and formation energy", "method": {"name": "r²SCAN", "program": "dft", "known_error": "On magnetic metals in our tests, it missed measured formation enthalpies by 0.08 eV per atom and volumes by 2% on average. Its competing phases and elements may have used any of our builds. Put on one zero, their energies agreed within 0.13 meV per atom in nine of ten, but about one magnetic run in fifty ended in another state."}, "notes": ["A learned potential took the relaxation's first steps, and DFT finished it. No distortion of lower symmetry was looked for, except any that an order of spins or orbitals brings, so the crystal may be unstable against one.", "The values with spin–orbit coupling rest on a further run, with no atom moved and the spins started along c. All the others leave it out.", "The hull is built from a list of measured and predicted phases of these elements, in the same method. Most of those were relaxed by a learned potential and then loosely by DFT, which in a few left the potential's cell as it was.", "In our tests the cohesive energies of 22 transition metals missed by 0.4 eV per atom on average, and a compound carries its elements' errors in proportion.", "The states at the Fermi level are averaged over about 0.1 eV.", "A label such as Sn1 counts that element's sites, in the structure's order.", "The formation energy is relative to ferromagnetic bcc Fe and grey Sn.", "r²SCAN puts the magnetic metals Cr, Fe and Co too low in energy beside many of their compounds, so one that has been made can seem unstable, most of all where that element is among its competing phases. In our tests, the formation energies of CoSb, Co₂P, Zr₂Co, HfCo₂, FeGe, FeSi and Cr₃Si lay about 0.1 to 0.2 eV per atom above measured ones, but those of Pt's alloys with Cr or Fe (CrPt₃, FePt, FePt₃ and Fe₃Pt) lay about as far below. r²SCAN puts grey tin, the reference for Sn, about 0.1 eV per atom too far below white tin, the metal (against the real difference in Mehl et al., arXiv:2010.07168). So a metal's formation energy can be about 0.1 eV too high for each Sn atom, as our fit to measured intermetallics also finds, with a wide scatter. That changes its energy above the hull only where elemental Sn is a competing phase.", "r²SCAN can give a metal moments that are too large, or that the real one lacks, and can choose the wrong order."], "caution": "Some of these results are doubtful; see the notes after them.", "values": {"formation_energy_eV_per_atom": 0.196, "energy_above_hull_meV_per_atom": 196, "cohesive_energy_eV_per_atom": 3.53, "band_gap_eV": 0.0, "states_at_fermi_level_per_eV_per_atom": 0.52, "unenhanced_sommerfeld_coefficient_mJ_per_K2_per_mol_of_atoms": 1.23, "density_g_per_cm3": 7.61, "volume_Å3_per_atom": 21.34, "magnetic_order": "ferromagnetic", "kind_of_order_is_decided_in_this_method": false, "net_moment_μB_per_formula_unit": 2.3, "formation_energy_with_spin_orbit_eV_per_atom": 0.198, "band_gap_with_spin_orbit_eV": 0.0, "states_at_fermi_level_with_spin_orbit_per_eV_per_atom": 0.53, "dimensions_of_bonding": 3, "is_polar": false, "nearest_neighbours_Å": {"Fe–Fe": 2.43, "Fe–Sn": 2.64}, "neighbours": {"Fe": "2 Fe at 2.43 Å and 7 Sn at 2.64 to 2.88 Å", "Sn1": "4 Fe (1 at 2.64, 1 at 2.66 and 2 at 2.88 Å) and 9 Sn at 3.13 to 3.64 Å", "Sn2": "3 Fe (2 at 2.74 and 1 at 2.80 Å) and 9 Sn at 3.03 to 3.64 Å"}, "lowest_mixture_of_other_formulas": [{"formula": "Sn", "share_of_atoms": 0.667}, {"formula": "Fe", "share_of_atoms": 0.333}], "energy_above_that_mixture_meV_per_atom": 196}, "measured": ["Measured on FeSn2 (I4/mcm): volume 18.92 Å³/atom (295 K, diffraction).", "Measured on FeSn2 (I4/mcm): volume 18.97 Å³/atom (diffraction)."], "structure": {"cell": {"a": 12.74, "b": 4.055, "c": 5.127, "beta": 104.76}, "sites": [["Fe", "4i", 0.2184, 0, 0.3733], ["Sn", "4i", 0.1643, 0, 0.8366], ["Sn", "4i", 0.4308, 0, 0.7009]], "relaxed_in": "r²SCAN", "before_relaxation": {"source": "a calculated one from the Alexandria database", "space_group": "C2/m", "cell": {"a": 12.608, "b": 3.993, "c": 5.178, "beta": 104.13}, "sites": [["Fe", "4i", 0.2215, 0, 0.3718], ["Sn", "4i", 0.1613, 0, 0.8354], ["Sn", "4i", 0.431, 0, 0.7059]]}}, "notes_on_the_results": {"notes": ["Another structure of this formula, a measured one (COD 8102963) in space group I4/mcm, lies 71 meV per atom below the crystal. That structure has a formation energy of 0.125 eV per atom and 19.1 Å³ per atom, and is listed with 6 atoms in its primitive cell. On its own mesh of k-points, that structure's gap is zero in r²SCAN.", "The magnetic order is undecided, since the lowest states are too close to rank with confidence."]}, "run_times": {"relaxation_and_ground_state": ["The learned potential PET-OMat, first guess at the structure, which DFT may not use (6 atoms): 17 s on 4 vCPUs (Intel Xeon).", "r²SCAN single point, 5 runs (6 atoms): from 8 s (80 k-points, spin-polarised) to 27 s (360 k-points, spin-polarised, light settings) on 4 vCPUs (AMD EPYC), summing to 89 s.", "r²SCAN single point, 17 runs (spin-polarised): from 5 s (12 atoms, 192 k-points, light settings) to 50 s (24 atoms, 192 k-points) on 16 vCPUs (AMD EPYC), summing to 4.4 min.", "r²SCAN relaxation, 6 runs (spin-polarised): from 21 s (6 atoms, 768 k-points, 4 steps) to 1.8 min (24 atoms, 192 k-points, 5 steps) on 16 vCPUs (AMD EPYC), summing to 4.8 min.", "r²SCAN single point with band energies (6 atoms, 768 k-points, bands at 432 k-points, spin-polarised): 28 s on 16 vCPUs (AMD EPYC).", "r²SCAN single point with density of states (6 atoms, 162 k-points, 1,296-point k-mesh for the density of states, spin-polarised): 12 s on 16 vCPUs (AMD EPYC).", "r²SCAN+SOC single point with density of states (6 atoms, 162 k-points, 1,296-point k-mesh for the density of states): 36 s on 16 vCPUs (AMD EPYC).", "Together these used 2.9 vCPU-hours."]}}